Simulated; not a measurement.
{"formula": "CuAuSe2S2", "space_group": "P2_1/m", "property": "band gap", "method": {"name": "HSE06, without phonons or spin–orbit coupling, but for the values that name the coupling", "program": "dft", "known_error": "In our tests on 80 compounds of Cu or Ag, HSE06 missed the measured gap by 0.35 eV on average, and was usually too narrow."}, "notes": ["HSE06's band edges were sought on its k-mesh, at points where the ground state's bands lie at or near their edges, and where its own levels pointed to a narrower gap. So a place that symmetry doesn't fix is usually taken from those bands, and is only rough.", "The change that spin–orbit coupling makes to the gap is from HSE06 made self-consistent with it.", "Coordinates of k are in the reciprocal axes of the conventional cell."], "values": {"band_gap_eV": 0.67, "gap_type": "indirect", "valence_top_at": "zone-boundary point k = (0.5, 0, −0.5)", "conduction_bottom_at": "Γ", "least_direct_gap_eV": 1.17, "least_direct_gap_at": "near k = (0, 0.16, 0)", "band_gap_with_spin_orbit_eV": 0.7, "least_direct_gap_with_spin_orbit_eV": 1.19}, "structure": {"cell": {"a": 4.376, "b": 7.243, "c": 7.947, "beta": 92.81}, "sites": [["Cu", "2e", 0.4926, 0.25, 0.34], ["Au", "2a", 0, 0, 0], ["Se", "4f", 0.1118, 0.5031, 0.3101], ["S", "2e", 0.5849, 0.25, 0.6278], ["S", "2e", 0.6802, 0.25, 0.0744]], "relaxed_in": "r²SCAN", "starting_structure": "a calculated one from the Open Quantum Materials Database"}, "ground_state": {"method": "r²SCAN", "program": "dft", "energy_above_hull_meV_per_atom": 42, "band_gap_eV": 0.21, "band_gap_with_spin_orbit_eV": 0.23, "magnetic_order": "none"}, "run_times": {"this_property": ["HSE06 single point with band energies, 2 runs (12 atoms): 18 s (16 k-points, bands at 3 k-points) and 60 s (72 k-points, bands at 8 k-points) on 16 vCPUs (AMD EPYC).", "HSE06 single point (12 atoms, 72 k-points): 2.9 min on 16 vCPUs (AMD EPYC).", "HSE06+SOC single point with band energies (12 atoms, 16 k-points, bands at 3 k-points): 4.2 min on 16 vCPUs (AMD EPYC).", "Together these used 2.2 vCPU-hours."]}}